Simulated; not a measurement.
{"title": "On amorphous HfF₄, one Hf atom takes 3 HCOO in exchange for the surface's halide", "sort": "ligand exchange", "process": "A model of a step in thermal atomic layer etching. Materials and reagents are varied systematically, so this pair needn't be a known or workable etch.", "surface": "amorphous HfF₄. The reacting atom is one of the top Hf atoms, chosen for its low coordination. It starts with 6 F as neighbours, of which 2 F are terminal.", "notation": "Each energy is that of its equation's right side less the left, so it's negative where energy is released. What isn't in square brackets is a gas.", "series": [{"series": "On fluorides and fluorinated surfaces, a metal atom takes 3 HCOO in exchange for the surface's halide", "what_changes": "the surface", "here": "amorphous HfF₄"}, {"series": "On surfaces of HfF₄, a metal atom takes 3 HCOO in exchange for the surface's halide", "what_changes": "the face or the site", "here": "amorphous HfF₄"}, {"series": "On amorphous HfF₄, one Hf atom takes 3 of an anionic ligand in exchange for the surface's halide", "what_changes": "the ligand", "here": "HCOO"}, {"series": "On amorphous HfF₄, one Hf atom takes one HCOO after another", "what_changes": "their number", "here": 3}], "method": {"slab": "The slab is the lowest of 16 melts that were quenched within about 25 ps by the learned potential PET-MAD with D3(BJ). Both its sides were relaxed in r²SCAN+rVV10 before its lowest atoms were held. For this record DFT relaxed all but the 41 held atoms of the slab's 105 (Hf₂₁F₈₄), in a periodic cell of 11.80 by 11.80 Å at 90° (1.39 nm²) that is 30 Å high.", "dft": "Plane-wave PAW DFT in our DFT code, with a cutoff of 570 eV (around which the plane waves fade out), the Γ point alone, Gaussian smearing of 0.02 eV and a dipole correction. Each gas is one molecule in a box, at the same cutoff. Structures were converged on r²SCAN+rVV10's own forces, to 0.03 eV/Å unless a doubt says otherwise, by our optimiser, in which a learned potential only chooses the next point. Each energy is then a single point with a search for lower electronic states, magnetic ones included. The values in HSE06-D3(BJ), rev-vdW-DF2, RPBE and ωB97M-V are such single points on r²SCAN+rVV10's structures, and not those methods' own minima or saddles. RPBE has no dispersion term, so can put a state that dispersion binds, as it does a large adsorbed molecule, far too high.", "search": "Each changed surface was searched with the potential PET-MAD-S 1.6, learned from r²SCAN without spin, with D3(BJ) added, in 432 to 480 relaxations from random starts, short hot dynamics, ligands placed anew and hops of anions. Only forms in which every ligand is whole and bonded to the reacting atom, and no other metal atom has moved by over 1.6 Å, were counted. Those counts include a deeper search, from new starts and with more moves of anions, for the surface with 2 HCOO on its Hf atom and 2 F fewer, the surface with 3 HCOO on its Hf atom and 3 F fewer and the surface without its Hf atom and 4 F. More starts were then made from these states' forms and their relatives' (with other ligands, or more or fewer, on this slab or a like one), and most were first relaxed and ranked with a second learned potential. Such a start led DFT to the given form of [the surface with 2 HCOO on its Hf atom and 2 F fewer] and [the surface with 3 HCOO on its Hf atom and 3 F fewer]. This record's counts and times leave out that ranking, and the starts that weren't kept. Molecules' shapes and spins were searched with the learned potential OrbMol-v2. DFT relaxed the lowest one or few of each, and its own lowest is given. A lower form may exist."}, "known_errors": ["This sort missed our check against the temperatures at which chlorosilanes and TiCl₄ begin to etch fluoride powders, which tests only an order. Over 17 cases, the energy of an atom's whole removal from one flat face in r²SCAN+rVV10 put 28 of 38 like pairs (74%) in the measured order, where the mark was 75% and chance gives 50%. Those cases rest on seven slabs, and no other ligand or sort of surface was tested.", "A search with twice the effort and another seed led DFT to a form of one of the changed surfaces over 0.1 eV lower in 11 of 46 repeated cases (by up to 1.33 eV). Those repeats were made without any deeper search. On halides, slabs with 1.5 to 2.1 times the atoms changed 12 cases' energies by 0.076 eV on average (2.1% of their mean size), and by at most 0.22. VASP, on the same structures and where it found the same total moments, changed 26 cases' energies by 0.035 eV on average (1.3% of their mean size), and by at most 0.18. A finer k-mesh changed 24 cases' energies by 0.007 eV on average (0.2% of their mean size), and by at most 0.08.", "With two or more ligands on the atom, one search alone can miss a far lower form. ", "Molecules and crystals passed our check of the changes between like cases, against measured or tabulated enthalpies, which include the vibrations that these energies lack. r²SCAN+rVV10's mean errors, with their shares of the enthalpies' mean size, were 0.17 eV (5%) for 19 sublimations of halides, 0.10 eV (9%) for 13 gaseous dimers and adducts, 0.31 eV (33%) for 9 gas reactions that each exchange two to four F for Cl (half of it from InF₃ alone) and 0.33 eV (35%) for 4 reactions that form gaseous acetylacetonates. In the first two groups its values mostly lie above the enthalpies. On r²SCAN+rVV10's structures the four shares were 4, 8, 50 and 52% in HSE06-D3(BJ); 11, 10, 39 and 46% in rev-vdW-DF2; 43, 42, 41 and 53% in RPBE; 4, 5, 35 and 24% in ωB97M-V.", "Energies are electronic ones, extrapolated to no smearing, with no zero-point, thermal or entropy terms and no spin–orbit coupling. They hold for this slab and coverage, and the slab's size wasn't varied for this case.", "These are differences between minima. No barrier was calculated, nor any decomposition of the ligands, and each gas is the one written molecule, though some would condense or form larger ones."], "doubts": ["An amorphous surface has many unlike sites, and this is one site of one small model."], "values": [{"quantity": "energy to take up the last ligand from its acid", "definition": "[the surface with 2 HCOO on its Hf atom and 2 F fewer] + HCOOH → [the surface with 3 HCOO on its Hf atom and 3 F fewer] + HF", "eV": {"r²SCAN+rVV10": 0.05, "HSE06-D3(BJ)": 0.08, "rev-vdW-DF2": 0.11, "RPBE": 0.57, "ωB97M-V": 0.02}, "agreement": "The 4 methods with dispersion agree on the sign, and span 0.09 eV. RPBE, without dispersion, has the same sign as r²SCAN+rVV10."}, {"quantity": "energy for the atom to leave with its ligands", "definition": "[the surface with 3 HCOO on its Hf atom and 3 F fewer] → [the surface without its Hf atom and 4 F] + HfF(HCOO)₃", "eV": {"r²SCAN+rVV10": 4.03, "HSE06-D3(BJ)": 3.79, "rev-vdW-DF2": 3.22, "ωB97M-V": 4.17}}, {"quantity": "energy for the atom to leave as its plain halide", "definition": "[the starting surface] → [the surface without its Hf atom and 4 F] + HfF₄", "eV": {"r²SCAN+rVV10": 3.0, "HSE06-D3(BJ)": 2.72, "rev-vdW-DF2": 2.23, "ωB97M-V": 3.05}}, {"quantity": "energy of the whole removal from this site", "definition": "[the starting surface] + 3 HCOOH → [the surface without its Hf atom and 4 F] + HfF(HCOO)₃ + 3 HF", "eV": {"r²SCAN+rVV10": 3.37, "HSE06-D3(BJ)": 3.2, "rev-vdW-DF2": 2.85, "RPBE": 1.9, "ωB97M-V": 3.35}, "agreement": "The 4 methods with dispersion agree on the sign, and span 0.52 eV, or 15% of r²SCAN+rVV10's value. RPBE, without dispersion, has the same sign as r²SCAN+rVV10."}], "states": {"about": "All of these are r²SCAN+rVV10's, unless a key names another method. An atom's number is its place in the cell, and a bonded neighbour is any atom within about 1.3 times the sum of the covalent radii. A slab's gap and edges are those of the whole thin slab at its k-points, surface states and underside included, so they aren't the material's own. Where a molecule has no bound empty level, its LUMO is a state of its box. The dipole is the whole cell's, and is positive where its positive end is on top. Numbers differ from state to state. Positions are those of the reacting atom, its ligands and their bonded neighbours, or of the atoms around a vacancy, with the vacuum along +z.", "each": [{"state": "the starting surface", "formula": "Hf₂₁F₈₄", "bonded_neighbours_Å": {"Hf101": "F58 1.88, F29 1.88, F81 2.06, F43 2.08, F40 2.08, F64 2.14"}, "bonds_that_tie_it_to_the_surface_Å": {"Hf101": [2.06, 2.08, 2.08, 2.14]}, "bader_charges_e": {"Hf101": 2.89}, "gap_eV": {"r²SCAN+rVV10": 6.51, "HSE06-D3(BJ)": 8.09}, "band_edges_from_the_vacuum_eV": {"r²SCAN+rVV10": {"highest_filled": -10.42, "lowest_empty": -3.9}, "HSE06-D3(BJ)": {"highest_filled": -11.54, "lowest_empty": -3.45}}, "dipole_e_Å": 0.31, "positions_Å": "F29 11.54 6.23 16.30; F40 10.16 8.56 15.70; F43 10.86 7.35 13.63; F58 8.60 5.91 16.45; F64 8.46 6.97 13.86; F81 10.44 4.86 14.20; Hf101 9.96 6.53 15.32"}, {"state": "the surface with 2 HCOO on its Hf atom and 2 F fewer", "formula": "Hf₂₁C₂H₂O₄F₈₂", "other_starts_relaxed_by_dft_lie_higher_by_eV": [0.28, 0.28, 0.46, 0.47], "bonded_neighbours_Å": {"Hf99": "F29 1.89, F42 2.08, F79 2.09, F39 2.13, F62 2.14, O108 2.13, O106 2.13"}, "bonds_that_tie_it_to_the_surface_Å": {"Hf99": [2.08, 2.09, 2.13, 2.14]}, "ligands'_bonds_to_metal_atoms_Å": ["HCOO: O104–Hf97 2.14, O106–Hf99 2.13", "HCOO: O108–Hf99 2.13, O110–Hf90 2.13"], "rise_from_its_starting_place_Å": 0.05, "bader_charges_e": {"Hf99": 2.9, "O104": -1.26, "O106": -1.25, "O108": -1.26, "O110": -1.27, "sum over the ligands": -1.34}, "gap_eV": {"r²SCAN+rVV10": 5.69, "HSE06-D3(BJ)": 7.04}, "dipole_e_Å": 0.69}, {"state": "the surface with 3 HCOO on its Hf atom and 3 F fewer", "formula": "Hf₂₁C₃H₃O₆F₈₁", "other_starts_relaxed_by_dft_lie_higher_by_eV": [0.07, 0.11, 0.34, 0.35, 0.39, 0.41], "bonded_neighbours_Å": {"Hf98": "F29 1.89, F78 2.06, F41 2.08, F61 2.14, O105 2.13, O111 2.14, O107 2.20"}, "bonds_that_tie_it_to_the_surface_Å": {"Hf98": [2.06, 2.08, 2.14]}, "ligands'_bonds_to_metal_atoms_Å": ["HCOO: O103–Hf96 2.15, O105–Hf98 2.13", "HCOO: O107–Hf87 2.33, O107–Hf98 2.20, C108–Hf87 2.71, O109–Hf87 2.30", "HCOO: O111–Hf98 2.14, O113–Hf89 2.14"], "rise_from_its_starting_place_Å": 0.07, "bader_charges_e": {"Hf98": 2.88, "O103": -1.26, "O105": -1.25, "O107": -1.29, "O109": -1.21, "O111": -1.28, "O113": -1.27, "sum over the ligands": -2.02}, "gap_eV": {"r²SCAN+rVV10": 5.68, "HSE06-D3(BJ)": 7.04}, "band_edges_from_the_vacuum_eV": {"r²SCAN+rVV10": {"highest_filled": -9.09, "lowest_empty": -3.41}, "HSE06-D3(BJ)": {"highest_filled": -10.01, "lowest_empty": -2.97}}, "dipole_e_Å": 0.88, "positions_Å": "F29 11.46 6.43 16.33; F41 10.83 7.25 13.80; F61 8.46 6.72 13.78; F78 10.49 4.80 14.18; Hf87 11.43 10.14 15.03; Hf89 4.08 6.35 14.68; Hf96 6.46 2.11 15.34; Hf98 9.83 6.34 15.38; O103 7.87 3.70 15.65; C104 8.75 3.72 16.55; O105 9.60 4.64 16.65; H106 8.79 2.92 17.29; O107 9.98 8.50 15.82; C108 9.40 9.34 16.63; O109 9.82 10.50 16.63; H110 8.59 8.99 17.27; O111 7.97 6.69 16.37; C112 6.73 6.61 16.22; O113 6.16 6.21 15.16; H114 6.09 6.91 17.07"}, {"state": "HCOOH", "formula": "CH₂O₂", "bonded_neighbours_Å": {"H1": "O2 0.97"}, "bader_charges_e": {"H1": 0.59, "O4": -1.21}}, {"state": "HF", "formula": "HF", "bonded_neighbours_Å": {"H1": "F2 0.92"}, "bader_charges_e": {"H1": 0.72, "F2": -0.72}}, {"state": "the surface without its Hf atom and 4 F", "formula": "Hf₂₀F₈₀", "other_starts_relaxed_by_dft_lie_higher_by_eV": [0.06, 0.06, 0.12, 0.28], "bonded_neighbours_Å": {"F39": "Hf86 2.06, Hf93 2.19", "F60": "Hf91 1.89", "Hf86": "F40 1.87, F39 2.06, F75 2.07, F38 2.09, F29 2.10, F41 2.11, F4 2.19", "Hf85": "F17 2.03, F23 2.03, F69 2.04, F49 2.05, F10 2.07, F77 2.08, F63 2.14", "Hf91": "F60 1.89, F30 1.95, F72 2.06, F28 2.10, F66 2.12, F59 2.15, F26 2.18", "F54": "Hf88 1.89", "F77": "Hf85 2.08, Hf99 2.17", "Hf88": "F34 1.89, F54 1.89, F79 2.11, F19 2.13, F64 2.19, F72 2.19, F8 2.30"}, "gap_eV": {"r²SCAN+rVV10": 6.17, "HSE06-D3(BJ)": 7.77}, "dipole_e_Å": 0.2, "positions_Å": "F39 10.83 -3.71 14.05; F54 17.35 -6.09 15.37; F60 8.37 -4.95 13.74; F77 12.93 -8.37 13.70; Hf85 11.38 -7.84 12.42; Hf86 11.46 -1.85 14.67; Hf88 15.67 -5.58 14.66; Hf91 7.07 -4.49 12.45"}, {"state": "HfF(HCOO)₃", "formula": "HfC₃H₃O₆F", "other_starts_relaxed_by_dft_lie_higher_by_eV": [0.1], "bonded_neighbours_Å": {"Hf1": "F2 1.89, O7 2.16, O5 2.17, O11 2.17, O13 2.22, O3 2.22, O9 2.22, C12 2.54, C4 2.54, C8 2.54"}, "bader_charges_e": {"Hf1": 2.76, "F2": -0.69, "O3": -1.24, "O5": -1.23, "O7": -1.23, "O9": -1.24, "O11": -1.23, "O13": -1.25}, "homo_lumo_gap_eV": {"r²SCAN+rVV10": 5.79, "HSE06-D3(BJ)": 7.2}, "positions_Å": "Hf1 7.38 7.75 9.59; F2 6.46 6.53 10.70; O3 8.02 9.02 11.29; C4 7.10 9.83 11.01; O5 6.35 9.60 10.01; H6 6.95 10.73 11.62; O7 6.04 7.88 7.89; C8 6.57 6.86 7.34; O9 7.53 6.28 7.92; H10 6.19 6.49 6.38; O11 9.40 7.02 9.88; C12 9.86 7.90 9.10; O13 9.08 8.73 8.54; H14 10.94 7.95 8.90"}, {"state": "HfF₄", "formula": "HfF₄", "bonded_neighbours_Å": {"Hf1": "F5 1.89, F2 1.89, F4 1.89, F3 1.89"}, "bader_charges_e": {"Hf1": 2.78, "F5": -0.69}}]}, "run_times": ["r²SCAN+rVV10 relaxation in our DFT code, with the learned potential PET-MAD choosing the steps, 23 runs (100 to 114 atoms): 50 to 147 s each on 16 vCPUs (AMD EPYC, AMD EPYC 9755, Intel Xeon).", "r²SCAN+rVV10 single point in our DFT code, with a search for lower electronic states, 23 runs (100 to 114 atoms): 89 to 973 s each on 16 vCPUs (AMD EPYC, AMD EPYC 9755, Intel Xeon).", "search for low forms with the learned potential PET-MAD and D3(BJ), 9 runs (100 to 114 atoms): 1,254 to 3,853 s each on 16 vCPUs (AMD EPYC, Intel Xeon).", "search for low forms with the learned potential PET-MAD and D3(BJ) (105 atoms): 1,984 s on 32 vCPUs (AMD EPYC).", "rev-vdW-DF2 single point in our DFT code, with a search for lower electronic states, 5 runs (100 to 114 atoms): 50 to 147 s each on 16 vCPUs (AMD EPYC, AMD EPYC 9755).", "RPBE single point in our DFT code, with a search for lower electronic states, 5 runs (100 to 114 atoms): 32 to 90 s each on 16 vCPUs (AMD EPYC, AMD EPYC 9755, Intel Xeon).", "HSE06-D3(BJ) single point in our DFT code, with a search for lower electronic states (105 atoms): 20 s on one H200.", "ωB97M-V single point in our DFT code, with a search for lower electronic states (105 atoms): 47 s on one H200.", "HSE06-D3(BJ) single point in our DFT code, with a search for lower electronic states, 2 runs (111 to 114 atoms): 21 to 22 s each on one H100.", "ωB97M-V single point in our DFT code, with a search for lower electronic states, 2 runs (111 to 114 atoms): 56 to 61 s each on one H100.", "search for a molecule's low forms with the learned potential OrbMol-v2, 4 runs (2 to 14 atoms): 11 to 33 s each on 8 vCPUs (AMD EPYC, Intel Xeon).", "r²SCAN+rVV10 relaxation of a molecule in our DFT code, with the learned potential OrbMol-v2 choosing the steps, 5 runs (2 to 14 atoms): 12 to 52 s each on 16 vCPUs (AMD EPYC).", "r²SCAN+rVV10 single point of a molecule in our DFT code, with a search for lower electronic states, 3 runs (2 to 5 atoms): 32 to 57 s each on 8 vCPUs (AMD EPYC).", "rev-vdW-DF2 single point of a molecule in our DFT code, with a search for lower electronic states, 3 runs (2 to 5 atoms): 18 to 22 s each on 8 vCPUs (AMD EPYC).", "RPBE single point of a molecule in our DFT code, with a search for lower electronic states, 3 runs (2 to 5 atoms): 9 to 13 s each on 8 vCPUs (AMD EPYC).", "HSE06-D3(BJ) single point of a molecule in our DFT code, with a search for lower electronic states, 2 runs (2 to 5 atoms): 19 to 28 s each on 8 vCPUs (AMD EPYC).", "ωB97M-V single point of a molecule in our DFT code, with a search for lower electronic states, 2 runs (2 to 5 atoms): 66 to 72 s each on 8 vCPUs (AMD EPYC).", "HSE06-D3(BJ) single point in our DFT code, with a search for lower electronic states, 2 runs (100 atoms): 699 to 877 s each on 16 vCPUs (Intel Xeon).", "ωB97M-V single point in our DFT code, with a search for lower electronic states, 2 runs (100 atoms): 3,264 to 3,282 s each on 16 vCPUs (Intel Xeon).", "r²SCAN+rVV10 single point of a molecule in our DFT code, with a search for lower electronic states, 2 runs (14 atoms): 49 to 75 s each on 16 vCPUs (AMD EPYC, Intel Xeon).", "rev-vdW-DF2 single point of a molecule in our DFT code, with a search for lower electronic states (14 atoms): 38 s on 16 vCPUs (AMD EPYC).", "RPBE single point of a molecule in our DFT code, with a search for lower electronic states (14 atoms): 20 s on 16 vCPUs (AMD EPYC).", "HSE06-D3(BJ) single point of a molecule in our DFT code, with a search for lower electronic states, 2 runs (5 to 14 atoms): 11 to 12 s each on one H200.", "ωB97M-V single point of a molecule in our DFT code, with a search for lower electronic states (14 atoms): 36 s on one H200.", "ωB97M-V single point of a molecule in our DFT code, with a search for lower electronic states (5 atoms): 17 s on one H100."]}